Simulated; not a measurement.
{"formula": "HgSn4Se8", "space_group": "R-3m", "property": "plasma frequency and Fermi velocity", "method": {"name": "r²SCAN+rVV10", "program": "The DFT code and BoltzTraP2 26.3.1", "known_error": "In our tests on 28 metals, its plasma frequencies missed the measured ones by 13% in the median and were mostly too high, most of all in the magnets Fe and FeSn, at 1.7 and 2.6 times the measured."}, "notes": ["BoltzTraP2 interpolated the bands from 80 irreducible k-points. The sums over the Fermi surface are at 300 K, without spin–orbit coupling. The plasma frequency is Drude's, unscreened. All electrons are taken to have one mean free path λ, which isn't calculated. Correlations that make electrons heavier are left out."], "structure": {"cell": {"a": 7.79, "c": 19.807}, "sites": [["Hg", "3a", 0, 0, 0], ["Sn", "3b", 0, 0, 0.5], ["Sn", "9d", 0.5, 0, 0.5], ["Se", "6c", 0, 0, 0.246], ["Se", "18h", 0.167, 0.833, 0.0859]], "relaxed_in": "r²SCAN+rVV10", "starting_structure": "a calculated one from the Alexandria database"}, "values": {"plasma_frequency_eV": 3.42, "rms_fermi_velocity_1e5_m_per_s": 7.01, "resistivity_times_mean_free_path_1e-16_ohm_m2": 31.5, "lowest_plasma_frequency_eV": 2.78, "highest_plasma_frequency_eV": 3.7, "resistivity_times_mean_free_path_along_best_axis_1e-16_ohm_m2": 27.0, "resistivity_times_mean_free_path_along_worst_axis_1e-16_ohm_m2": 47.6}, "ground_state": {"method": "r²SCAN+rVV10", "program": "dft", "energy_above_hull_meV_per_atom": 28, "magnetic_order": "none"}, "notes_on_the_results": {"notes": ["The plasma frequency is 3.70 eV in the ab plane and 2.78 along c, with a root mean square of 3.42. On their own k-mesh, these sums have 0.24 states per eV and atom at the Fermi level.", "The resistivity times λ is 27.0 × 10⁻¹⁶ Ω m² in the ab plane and 47.6 along c, with a harmonic mean of 31.5."]}, "run_times": {"this_property": ["r²SCAN+rVV10 single point with band energies, 3 runs (13 atoms, 5×5×5 k-mesh): from 11 s (bands at 32 k-points) to 38 s (bands at 320 k-points) on 16 vCPUs (Intel Xeon), summing to 74 s.", "BoltzTraP2, band interpolation and Boltzmann transport, 2 runs (13 atoms, 4 bands): 4 s (32 irreducible k-points) and 4 s (80 irreducible k-points) on 4 vCPUs (Intel Xeon).", "Together these used 20 vCPU-minutes."]}}